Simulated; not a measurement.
{"formula": "BeGeAsP", "space_group": "I2_12_12_1", "property": "surface energy and band edges", "of": {"face": "(1 1 0)", "terminations": ["P, with BeGe at 0.08 Å beneath it as cut", "As, with BeGe at 0.12 Å beneath it as cut"]}, "method": {"name": "r²SCAN on a slab, with HSE06 for the band edges that are marked so", "program": "dft", "known_error": "In our tests on ten faces, ionisation energies were on average 0.4 eV off in HSE06 and 0.8 in r²SCAN, and up to 1.1 and 1.7 too low (MgO), and seven faces' affinities 0.3 and 0.4 eV off on average, and up to 0.9 and 1.2; the surface energy is untested."}, "notes": ["The band edges are the crystal's own, and leave out the face's states in the gap, which either side may hold.", "The cut breaks 2.5 Be–As (2.25 Å), 2.5 Be–P (2.19 Å), 2.5 Ge–As (2.41 Å) and 2.5 Ge–P (2.35 Å) bonds per nm², for the two new faces together.", "The slab's two sides differ, so its energy and stress are their means, and any pair of numbers is in the order of the terminations.", "The slab is bare and stoichiometric. A learned potential (PET-OMat) chose its cut and starting positions, from which r²SCAN relaxed it, with its middle held. A reconstruction may have been missed."], "structure": {"cell": {"a": 5.284, "b": 5.297, "c": 10.628}, "sites": [["Be", "4c", 0, 0.25, 0.1184], ["Ge", "4c", 0, 0.25, 0.6221], ["As", "4a", 0.2182, 0, 0.25], ["P", "4b", 0.25, 0.4777, 0]], "relaxed_in": "r²SCAN", "starting_structure": "a calculated one from the Open Quantum Materials Database", "slab": {"atoms": 40, "thickness_A": 18.7, "surface_cell": {"a": 6.5, "b": 6.5, "gamma": 109.7}}}, "values": {"mean_surface_energy_J_per_m2": 1.01, "ionisation_energy_eV": [5.33, 5.29], "electron_affinity_eV": [4.36, 4.32], "ionisation_energy_hse06_eV": [5.54, 5.5], "electron_affinity_hse06_eV": [4.15, 4.11], "empty_surface_states_below_conduction_bottom_eV": 0.48, "mean_tensile_surface_stress_averaged_over_directions_N_per_m": 0.6, "outer_atoms_move_out_from_slab_middle_A": [{"P": 0.02}, {"As": 0.12}]}, "ground_state": {"method": "r²SCAN", "program": "dft", "energy_above_hull_meV_per_atom": 8, "magnetic_order": "none"}, "notes_on_the_results": {"notes": ["The remaining notes are on the crystal's structure and ground state.", "At its size, the gap in r²SCAN is typically 20 to 40% too narrow, by our tests, and can be under half the real one."]}, "run_times": {"this_property": ["The learned potential PET-OMat, first guess at the structure, which DFT may not use (8 atoms): 7 s on 4 vCPUs (AMD EPYC).", "The learned potential PET-OMat, screening and relaxations of candidate slabs, 3 runs (at most 128 atoms): from 43 s (1 face) to 5.3 min (14 faces) on 16 vCPUs, summing to 7.0 min.", "r²SCAN single point, 28 runs: from 10 s (24 atoms, 16 k-points, cell with vacuum) to 4.4 min (80 atoms, 54 k-points, cell with vacuum) on 16 vCPUs (AMD EPYC), summing to 29 min.", "r²SCAN single point, 5 runs: from 21 s (8 atoms, 225 k-points) to 38 s (16 atoms, 144 k-points) on 4 vCPUs (AMD EPYC), summing to 2.4 min.", "r²SCAN relaxation in a fixed cell, 11 runs (cell with vacuum): from 22 s (24 atoms, 16 k-points, 5 steps) to 2.1 min (80 atoms, 12 k-points, 7 steps) on 16 vCPUs (AMD EPYC), summing to 11 min.", "r²SCAN single point with band energies, 4 runs (cell with vacuum): from 64 s (40 atoms, 25 k-points, bands at 20 k-points) to 2.4 min (80 atoms, 18 k-points, bands at 18 k-points) on 16 vCPUs (AMD EPYC), summing to 7.5 min.", "r²SCAN single point with band energies, 2 runs (8 atoms, bands at 1 k-point): 9 s (128 k-points) and 10 s (5×5×5 k-mesh) on 4 vCPUs (AMD EPYC).", "HSE06 single point with band energies (8 atoms, 5×5×5 k-mesh, bands at 3 k-points): 28 s on 16 vCPUs (AMD EPYC).", "HSE06 single point, 5 runs (cell with vacuum): from 5.2 min (24 atoms, 9 k-points) to 2.4 h (48 atoms, 8 k-points) on 16 vCPUs (AMD EPYC), summing to 3.5 h.", "Together these used 71 vCPU-hours.", "These runs were for 6 cuts of its faces together."]}}